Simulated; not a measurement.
{"material": "HfGe₂ on ZnO(0001)", "family": "contacts to zinc oxide and gallium oxide", "design": {"semiconductor": "ZnO", "face": "(0001)", "contact": "HfGe2"}, "name": "HfGe₂ on ZnO(0001)", "semiconductor": "ZnO", "semiconductor_face": "(0001)", "contact": "HfGe2", "contact_structure": "C49", "contact_space_group": "Cmcm", "spin": "none, so any magnetic order is left out", "terminating_element": null, "segregated_element": null, "method": "Periodic cells of alternating semiconductor and contact, each with two interfaces and its own orientation of the contact, which takes the strain. The learned potential PET-MAD chose each cell's endings and arrangement. Our DFT code then relaxed all but the semiconductor's middle in r²SCAN (PAW, 480 eV). A barrier joins r²SCAN's Fermi level to the bulk's HSE06 band edges through the electrostatic potential in that middle, with spin–orbit coupling in the valence edge. It is the named face's, and the interface energy is the mean of that face's and the opposite one's. The interface energy is against the bulk semiconductor and the strained contact, whose strain energy is the learned potential's, at the chemical potentials given, which are in the middle of any range that is left free, and against the pure element for any added atoms. That with no reservoir has each cell at the potentials that favour it least, of those that the two crystals allow. A relaxation has settled once its forces are under 0.12 eV/Å and the next step promises under 0.03 eV, or once they are under 0.35 eV/Å and two steps have gained under 0.03 eV.", "check_against_measurements": {"summary": "This method failed its comparison with measurements on such contacts. Against published electron barriers of 28 contacts on ZnO and β-Ga₂O₃, it was 0.57 eV off (root mean square), and 0.28 eV too low on average. The difference between two contacts was 0.75 eV off, which is worse than the 0.25 eV of predicting none, as it makes barriers vary with the metal far more than measured ones do. Compounds and interface energies are unchecked. That comparison came before the search was made to favour stoichiometric faces, and a rerun of most of its cases was still worse than predicting none. The calculated gaps of ZnO and β-Ga₂O₃ are only 2.50 and 4.19 eV, against a measured 3.35 (as quoted in Allen's thesis, University of Canterbury, 2008) and 4.88 (as quoted by Mock et al., Physical Review B 96, 245205, 2017), so hole barriers are probably too low. So these values are this method's, and aren't known to be a real contact's.", "properties": {}}, "notes": ["on this polar face the barrier is rough, as the potential's slope in the semiconductor's middle is followed in a straight line to the face", "every interface is clean and at 0 K; the search lets the outer 3 to 4 Å of each crystal mix, which for a reactive metal can take up most or all of the contact, as that may be only 11 Å thick", "the search is short and can miss the lowest arrangement, and the barriers have no image lowering or band bending", "the k-mesh is shifted to leave out the zone's centre, so states at a band's very edge aren't sampled; a negative barrier means that the Fermi level lies in the band, and its size is rough", "VASP supplied the band edges' small steps from the k-mesh to the true extrema, and the spin–orbit shift", "in choosing the cells, any more or less O than a stoichiometric face has was priced at whichever end of the semiconductor's range of chemical potentials favours it least", "the search could add or remove outer atoms, so the element that meets the contact needn't be the one that usually ends this face"], "caution": "Some of these results are doubtful; see the notes after them.", "electron_barrier_eV": -0.75, "hole_barrier_eV": 3.25, "hse06_band_gap_eV": 2.5, "interface_energy_J_per_m2": -2.61, "interface_energy_with_no_reservoir_J_per_m2": -0.41, "values_are": "means over the cells", "cells_without_a_result": 0, "barrier_standard_error_eV": 0.27, "barrier_standard_error_is": "from the 0.27 eV by which such a contact's cells usually scatter", "chemical_potentials_against_the_elements_eV": {"Zn": -1.64, "O": -1.64, "Hf": -0.72, "Ge": -0.36}, "cells": [{"contact_face": "(010)", "contact_strains_percent": [5.3, 1.2], "area_angstrom2": 45.4, "formula": "Ge18Hf15O45Zn40", "electron_barrier_eV": -0.75, "hole_barrier_eV": 3.25, "interface_energy_J_per_m2": -2.61, "rough_electron_barrier_at_the_opposite_face_eV": 0.12, "depth_of_the_deepest_atom_whose_bonding_differs_from_the_bulks_angstrom": 7.8, "k_mesh": [6, 4, 1], "largest_force_eV_per_angstrom": 0.097, "relaxation_settled": true, "thickest_mixed_layer_angstrom": 1.6, "contact_atoms": 33, "contact_atoms_over_3.6_angstrom_from_the_semiconductors": 15, "structure_from_the_learned_potential": {"lattice_angstrom": [[0.0, 5.61, 0.0], [-8.097, -2.805, 0.0], [2.153, 2.915, 38.376]], "species": ["Ge", "Ge", "Ge", "Ge", "Ge", "Ge", "Hf", "Hf", "Hf", "O", "O", "O", "O", "O", "Hf", "Zn", "Zn", "Zn", "Zn", "Zn", "O", "O", "O", "O", "O", "Zn", "Zn", "Zn", "Zn", "Zn", "O", "O", "O", "O", "O", "Zn", "Zn", "Zn", "Zn", "Zn", "O", "O", "O", "O", "O", "Zn", "Zn", "Zn", "Zn", "Zn", "O", "O", "O", "O", "O", "Zn", "Zn", "Zn", "Zn", "Zn", "O", "O", "O", "O", "O", "Zn", "Zn", "Zn", "Zn", "Zn", "O", "O", "O", "O", "O", "Zn", "Zn", "Zn", "Zn", "Zn", "Zn", "Zn", "Zn", "Zn", "O", "O", "O", "O", "O", "Zn", "Hf", "Hf", "O", "O", "O", "O", "O", "Hf", "Hf", "Hf", "Ge", "Ge", "Ge", "Ge", "Ge", "Ge", "Hf", "Hf", "Hf", "Ge", "Ge", "Ge", "Ge", "Ge", "Ge", "Hf", "Hf", "Hf"], "cartesian_positions_angstrom": [[-3.299, -0.338, -16.656], [-3.294, 2.47, -16.648], [-5.93, 2.442, -16.609], [-0.663, 5.254, -16.604], [-0.594, 2.374, -16.442], [-5.998, -0.434, -16.443], [-2.314, 3.905, -14.322], [-7.344, -2.552, -14.331], [-4.308, 1.1, -14.316], [-3.672, -0.554, -13.512], [-2.955, 2.258, -13.5], [-0.574, 4.537, -13.373], [-6.043, 1.715, -13.354], [-7.356, -1.032, -13.141], [-7.379, 0.652, -12.213], [-5.3, -0.328, -10.16], [-2.825, 1.087, -10.131], [-1.172, 4.691, -10.147], [-0.097, 1.973, -10.007], [-6.65, 1.96, -9.946], [-4.888, -0.902, -8.263], [-3.224, 1.829, -8.255], [-1.612, 4.652, -8.169], [-0.01, 1.86, -8.059], [-6.468, 1.895, -8.033], [-4.785, 2.836, -7.594], [-3.256, -0.033, -7.531], [-1.675, 2.793, -7.507], [-6.473, -0.011, -7.444], [-0.036, -0.009, -7.428], [-6.47, 0.002, -5.504], [-3.244, -0.006, -5.571], [-4.837, 2.816, -5.603], [-0.004, -0.0, -5.488], [-1.636, 2.804, -5.545], [-0.013, 1.883, -4.894], [-4.85, -0.951, -4.897], [-6.448, 1.889, -4.907], [-1.634, 4.667, -4.894], [-3.251, 1.859, -4.906], [0.0, 1.87, -2.929], [-4.858, -0.935, -2.929], [-6.478, 1.87, -2.929], [-1.619, 4.675, -2.929], [-3.239, 1.87, -2.929], [-6.478, 0.0, -2.296], [-3.239, 0.0, -2.296], [-4.858, 2.805, -2.296], [0.0, 0.0, -2.296], [-1.619, 2.805, -2.296], [-6.478, 0.0, -0.316], [-3.239, 0.0, -0.316], [-4.858, 2.805, -0.316], [0.0, 0.0, -0.316], [-1.619, 2.805, -0.316], [0.0, 1.87, 0.316], [-4.858, -0.935, 0.316], [-6.478, 1.87, 0.316], [-1.619, 4.675, 0.316], [-3.239, 1.87, 0.316], [0.0, 1.87, 2.296], [-4.858, -0.935, 2.296], [-6.478, 1.87, 2.296], [-1.619, 4.675, 2.296], [-3.239, 1.87, 2.296], [-6.478, 0.0, 2.929], [-3.239, 0.0, 2.929], [-4.858, 2.805, 2.929], [0.0, 0.0, 2.929], [-1.619, 2.805, 2.929], [-6.597, -0.092, 6.057], [-3.319, 0.032, 4.921], [-4.93, 2.81, 4.974], [0.074, -0.017, 4.901], [-1.665, 2.883, 4.896], [-0.192, 1.807, 5.53], [-4.92, -0.905, 5.401], [-6.495, 1.858, 5.669], [-1.617, 4.766, 5.665], [-3.249, 1.918, 5.723], [-1.75, 0.898, 7.613], [-4.112, 1.956, 8.018], [-6.885, -0.083, 8.098], [-1.62, 3.949, 7.928], [-0.71, 2.359, 8.629], [-6.172, 1.743, 8.29], [-5.869, -1.137, 9.341], [-2.951, 5.242, 8.706], [-4.09, 2.695, 9.865], [-0.52, 1.767, 10.511], [-3.938, -0.793, 10.311], [-6.186, 2.588, 10.116], [-5.116, 0.815, 11.182], [-2.535, 0.685, 11.281], [-7.604, 1.457, 11.298], [-2.447, 3.727, 11.435], [-5.32, 3.695, 11.773], [-3.69, 2.193, 12.078], [-1.135, 5.106, 12.268], [-6.549, -0.204, 12.34], [-7.896, -1.76, 14.419], [-5.192, 1.142, 14.451], [-2.482, 1.141, 14.488], [-2.526, 3.905, 14.518], [-7.908, 1.038, 14.521], [-5.186, 4.021, 14.638], [-3.82, -0.224, 16.675], [-1.146, 2.483, 16.628], [-6.544, 2.489, 16.626], [-3.859, 2.545, 17.312], [-1.131, 5.303, 17.291], [-6.521, -0.309, 17.282], [-2.508, 3.932, 19.021], [-7.878, -1.679, 19.007], [-5.195, 1.099, 19.053], [-2.5, 1.141, 19.655], [-7.885, 1.145, 19.66], [-5.202, 3.871, 19.731]]}, "structure_relaxed_in_r2scan": {"lattice_angstrom": [[0.0, 5.61, 0.0], [-8.097, -2.805, 0.0], [2.174, 2.893, 38.57]], "species": ["Ge", "Ge", "Ge", "Ge", "Ge", "Ge", "Hf", "Hf", "Hf", "O", "O", "O", "O", "O", "Hf", "Zn", "Zn", "Zn", "Zn", "Zn", "O", "O", "O", "O", "O", "Zn", "Zn", "Zn", "Zn", "Zn", "O", "O", "O", "O", "O", "Zn", "Zn", "Zn", "Zn", "Zn", "O", "O", "O", "O", "O", "Zn", "Zn", "Zn", "Zn", "Zn", "O", "O", "O", "O", "O", "Zn", "Zn", "Zn", "Zn", "Zn", "O", "O", "O", "O", "O", "Zn", "Zn", "Zn", "Zn", "Zn", "O", "O", "O", "O", "O", "Zn", "Zn", "Zn", "Zn", "Zn", "Zn", "Zn", "Zn", "Zn", "O", "O", "O", "O", "O", "Zn", "Hf", "Hf", "O", "O", "O", "O", "O", "Hf", "Hf", "Hf", "Ge", "Ge", "Ge", "Ge", "Ge", "Ge", "Hf", "Hf", "Hf", "Ge", "Ge", "Ge", "Ge", "Ge", "Ge", "Hf", "Hf", "Hf"], "cartesian_positions_angstrom": [[-3.312, -0.352, -16.728], [-3.27, 2.456, -16.698], [-5.926, 2.44, -16.67], [-0.662, 5.238, -16.656], [-0.581, 2.397, -16.521], [-6.001, -0.421, -16.476], [-2.305, 3.916, -14.371], [-7.33, -2.669, -14.356], [-4.258, 1.134, -14.361], [-3.539, -0.457, -13.53], [-3.022, 2.352, -13.474], [-0.547, 4.428, -13.371], [-6.023, 1.633, -13.382], [-7.294, -1.152, -13.155], [-7.334, 0.544, -12.265], [-5.16, -0.258, -10.132], [-2.91, 1.13, -10.155], [-1.19, 4.81, -10.119], [-0.16, 1.928, -10.005], [-6.682, 1.869, -9.949], [-4.895, -0.898, -8.222], [-3.227, 1.845, -8.227], [-1.603, 4.66, -8.131], [-0.016, 1.859, -8.044], [-6.48, 1.888, -8.03], [-4.803, 2.837, -7.604], [-3.252, -0.02, -7.541], [-1.672, 2.8, -7.511], [-6.482, -0.017, -7.45], [-0.028, -0.003, -7.42], [-6.473, 0.002, -5.497], [-3.245, -0.001, -5.564], [-4.843, 2.816, -5.594], [-0.004, -0.0, -5.473], [-1.635, 2.805, -5.534], [-0.014, 1.886, -4.894], [-4.849, -0.948, -4.903], [-6.448, 1.888, -4.908], [-1.638, 4.67, -4.897], [-3.253, 1.864, -4.91], [0.0, 1.87, -2.929], [-4.858, -0.935, -2.929], [-6.478, 1.87, -2.929], [-1.619, 4.675, -2.929], [-3.239, 1.87, -2.929], [-6.478, 0.0, -2.296], [-3.239, 0.0, -2.296], [-4.858, 2.805, -2.296], [0.0, 0.0, -2.296], [-1.619, 2.805, -2.296], [-6.478, 0.0, -0.316], [-3.239, 0.0, -0.316], [-4.858, 2.805, -0.316], [0.0, 0.0, -0.316], [-1.619, 2.805, -0.316], [0.0, 1.87, 0.316], [-4.858, -0.935, 0.316], [-6.478, 1.87, 0.316], [-1.619, 4.675, 0.316], [-3.239, 1.87, 0.316], [0.0, 1.87, 2.296], [-4.858, -0.935, 2.296], [-6.478, 1.87, 2.296], [-1.619, 4.675, 2.296], [-3.239, 1.87, 2.296], [-6.478, 0.0, 2.929], [-3.239, 0.0, 2.929], [-4.858, 2.805, 2.929], [0.0, 0.0, 2.929], [-1.619, 2.805, 2.929], [-6.62, -0.107, 6.114], [-3.32, 0.02, 4.928], [-4.956, 2.813, 4.94], [0.042, -0.047, 4.879], [-1.694, 2.825, 4.883], [-0.257, 1.737, 5.709], [-4.989, -0.881, 5.324], [-6.513, 1.76, 5.487], [-1.63, 4.713, 5.634], [-3.295, 1.914, 5.723], [-1.72, 0.86, 7.676], [-4.2, 2.019, 8.015], [-6.938, -0.089, 8.138], [-1.81, 3.755, 7.887], [-0.758, 2.354, 8.792], [-6.197, 1.73, 8.43], [-5.86, -1.108, 9.403], [-2.909, 5.243, 8.739], [-4.076, 2.72, 9.902], [-0.576, 1.828, 10.622], [-3.927, -0.773, 10.323], [-6.179, 2.604, 10.193], [-5.092, 0.861, 11.253], [-2.524, 0.698, 11.337], [-7.607, 1.44, 11.37], [-2.398, 3.728, 11.446], [-5.281, 3.75, 11.823], [-3.661, 2.229, 12.144], [-1.141, 5.11, 12.308], [-6.502, -0.169, 12.37], [-7.853, -1.754, 14.475], [-5.152, 1.138, 14.525], [-2.45, 1.124, 14.556], [-2.505, 3.9, 14.556], [-7.867, 1.059, 14.6], [-5.174, 3.962, 14.673], [-3.815, -0.257, 16.736], [-1.116, 2.508, 16.698], [-6.514, 2.501, 16.731], [-3.828, 2.523, 17.364], [-1.115, 5.322, 17.343], [-6.504, -0.3, 17.373], [-2.475, 3.914, 19.122], [-7.859, -1.689, 19.133], [-5.17, 1.107, 19.193], [-2.483, 1.119, 19.769], [-7.857, 1.132, 19.773], [-5.165, 3.884, 19.824]]}}], "notes_on_the_results": {"notes": ["in cell 1 one or more of the contact's atoms have at least four O neighbours, as in their oxide, which the mixed layer's thickness can miss; the barrier is that of this reacted interface", "in cell 1 the two interfaces together hold much more O than the semiconductor's formula gives, as the search could add and remove atoms; a real contact with less O to draw on could have another barrier", "at electron barriers under 0.37 eV the Fermi level is inside r²SCAN's own conduction band, whose electrons may hold the barrier up", "in its cell the two crystals have mixed, so the interface isn't abrupt: the barrier there is that of the mixed layer found, and not of the contact's own crystal and face, and the interface energy includes the heat of that reaction, as far as this thin cell and short search let it go", "the search could add or remove atoms at the chemical potentials given, as if from a reservoir, and the interface energy includes what that gained; had the two crystals been their only source, with pure elements left over, the same cells would give −0.41 J/m², or less if those elements reacted in turn"]}, "run_times": ["structure search with the learned potential PET-MAD (118 atoms): 478 s on 16 vCPUs (AMD EPYC).", "r²SCAN relaxation in our DFT code (118 atoms): 442 s on 16 vCPUs (Intel Xeon).", "r²SCAN single point in our DFT code (118 atoms): 1,112 s on 16 vCPUs (Intel Xeon)."]}